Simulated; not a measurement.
{"material": "GaN with Sr on 4.17% of the cation sites and Ti on 4.17% of the cation sites, stress-free", "series": ["GaN with 2 X on cation sites and 2 Ti on cation sites, in a cell of 48 formula units, stress-free: the element X changes", "GaN with 2 Sr on cation sites and 2 X on cation sites, in a cell of 48 formula units, stress-free: the element X changes", "GaN with n Sr on cation sites and n Ti on cation sites, in a cell of 48 formula units, stress-free: the number n changes"], "method": "Plane-wave PAW DFT in our DFT code, with static nuclei, in a neutral periodic cell of 48 formula units, Ga44Sr2Ti2N48. Structures were searched with the learned potential PET-MAD, which also proposed the steps, and relaxed on r²SCAN+rVV10's forces at the k-point (¼, ¼, ¼). Values in r²SCAN, PBEsol and LDA are each relaxed again in that functional, on its own lattice, and HSE06's are single points on the r²SCAN+rVV10 structures. Energies, gaps and charges are taken on four k-points that include Γ, after a search for lower electronic states, which also tries spin in the main method, and in the others if the gap is narrow. A gap is between the last filled and the first empty level there, a defect's included. The smooth cutoff is centred at 570 eV, or 510 eV in HSE06. The cell's size and c/a are free, and it keeps its hexagonal shape. The cations are in one fixed quasi-random arrangement. Coordinations are Hoppe's effective ones, with their weighted bond lengths. The dopants' and vacancies' sites aren't searched again in the reversed state, so it can differ in energy. Uniform reversal is a climbing elastic band on which the columns of atoms along c are held in step. The atoms are otherwise free. A barrier is its top over the starting state. That top wasn't tested for a second unstable direction, so a lower way may lie beside it. The polarisation is half the charge that a reversal moves along c, by Berry phases. Those phases, and the images' and the reversed state's energies, are at (¼, ¼, ¼). The steepest slope is the field along c at which the band's own path would run downhill throughout. Nothing is relaxed in a field, so it only estimates the intrinsic coercive field. Real films switch by nuclei and moving walls, at lower fields. The free path holds no atoms, and its barrier depends on the cell's size. It was searched with PET-MAD, on which its way between the saddles rests. The other methods have only the saddle that is highest in the main one.", "known_errors": ["The checks against measurements give mean differences, for r²SCAN+rVV10 unless another method is named. Our marks were set beforehand. A value's is in brackets, and changes between compositions or stresses have to be within 50% of their size, with 80% going the right way.", "The polarisation, against the remanent one of AlScN, AlBN, AlYN, AlGdN, GaScN and ZnMgO films: 7% off on 15 values (mark 10%); the changes are 37% off; 6 of 6 go the right way. This met our marks.", "The steepest slope of a uniform reversal's energy against its polarisation, in stress-free cells, against alloy films' coercive fields: 4.0 times as large on 9 values (mark 50%). This missed our marks. In clamped AlScN it's 6 times. Films switch by nuclei and moving walls.", "That slope's relative changes, against those of coercive fields: the changes are 39% off; 12 of 14 go the right way. This met our marks.", "Barriers have no measured values. Other dopants weren't checked, nor the effects of vacancies.", "VASP's r²SCAN+rVV10 differs by 1% on 6 barriers (of 228 meV per formula unit on average).", "In undoped crystals, on 24 barriers (of 409 meV per formula unit on average), the differences from the RPA are 3% for r²SCAN+rVV10, 4% for r²SCAN, 8% for PBEsol, 4% for LDA and 2% for HSE06.", "The free path is searched twice, the second time harder, and the lower sound one is kept. ", "Our DFT code warns that the Berry phases' mesh is coarse, but 2×2×4 k-points changed 7 polarisations by 0.2% at most.", "Another quasi-random arrangement of the dopants changed 12 uniform barriers by 4% on average, and 19 meV per formula unit at most."], "starting_state": {"r²SCAN+rVV10": {"a_A": 3.214, "c_A": 5.21, "c_over_a": 1.621, "mean_u": 0.3777, "least_and_most_buckling_of_a_column_A": [0.41, 0.7], "volume_per_cation_site_A3": 23.31, "by_element": {"Ga": {"coordination": 4.0, "bond_A": 1.95, "bader_charge_e": 1.66}, "Sr": {"coordination": 4.0, "bond_A": 2.358, "bader_charge_e": 1.44}, "Ti": {"coordination": 3.9, "bond_A": 1.927, "bader_charge_e": 2.04}, "N": {"coordination": 3.9, "bond_A": 1.95, "bader_charge_e": -1.67}}}, "gap_eV": {"r²SCAN+rVV10": 2.06, "HSE06": 3.0}}, "uniform_reversal": {"by the layered hexagonal structure": {"motion": "Each buckled layer flattens, and buckles the other way.", "barrier_meV_per_formula_unit": {"r²SCAN+rVV10": 440.8, "r²SCAN": 447.2, "PBEsol": 415.0, "LDA": 430.1, "HSE06": 444.3}, "polarisation_uC_per_cm2": {"r²SCAN+rVV10": 130.8, "r²SCAN": 130.2, "PBEsol": 130.5, "LDA": 133.2}, "steepest_slope_as_a_field_there_and_back_MV_per_cm": {"r²SCAN+rVV10": [38.5, 38.6], "r²SCAN": [37.4, 37.7], "PBEsol": [36.6, 36.8], "LDA": [38.0, 38.3]}, "reversed_state's_energy_meV_per_formula_unit": {"r²SCAN+rVV10": 4.1, "r²SCAN": 4.0, "PBEsol": 3.8, "LDA": 4.0}, "r²SCAN+rVV10": {"anions'_mean_travel_against_the_cations_A": 1.275, "effective_charge_of_an_anion_over_that_travel_e": -2.98, "images": {"charge_switched_uC_per_cm2": [0.0, 6.1, 16.8, 35.0, 61.7, 94.8, 131.5, 168.6, 201.5, 227.8, 245.5, 255.9, 261.6], "energy_meV_per_formula_unit": [0.0, 21.5, 81.7, 174.0, 291.0, 397.5, 441.1, 396.6, 289.8, 173.7, 83.0, 24.5, 4.1], "largest_force_left_eV_per_A": 0.05}}, "top": {"r²SCAN+rVV10": {"a_A": 3.348, "c_A": 4.699, "c_over_a": 1.404, "mean_u": 0.5005, "least_and_most_buckling_of_a_column_A": [-0.01, 0.0], "volume_per_cation_site_A3": 22.81, "by_element": {"Ga": {"coordination": 3.6, "bond_A": 1.95, "bader_charge_e": 1.69}, "Sr": {"coordination": 4.7, "bond_A": 2.34, "bader_charge_e": 1.4}, "Ti": {"coordination": 4.3, "bond_A": 1.988, "bader_charge_e": 2.07}, "N": {"coordination": 3.5, "bond_A": 1.953, "bader_charge_e": -1.69}}}, "gap_eV": {"r²SCAN+rVV10": 1.82, "HSE06": 2.62}}}}, "lowest_free_path_found": {"search": "PET-MAD relaxed 10 paths, towards 1 reversed state. The one that was kept, by its r²SCAN+rVV10 top, began as the route by the layered hexagonal structure, taken by single columns. It has 23 high summits in PET-MAD, of which r²SCAN+rVV10 refined 1.", "barrier_meV_per_formula_unit": {"r²SCAN+rVV10": 104.5, "r²SCAN": 98.9, "PBEsol": 97.5, "LDA": 104.1, "HSE06": 95.9}, "r²SCAN+rVV10": {"barrier_eV_per_cell": 5.02, "barrier_over_the_lowest_uniform_one": 0.24, "columns_at_the_top": {"under a fifth of the way": 8, "on their way": 1, "over four fifths of the way": 15}}, "top": {"r²SCAN+rVV10": {"a_A": 3.226, "c_A": 5.291, "c_over_a": 1.64, "mean_u": 0.5407, "least_and_most_buckling_of_a_column_A": [-0.75, 0.71], "volume_per_cation_site_A3": 23.84, "by_element": {"Ga": {"coordination": 3.9, "bond_A": 1.946, "bader_charge_e": 1.66}, "Sr": {"coordination": 4.2, "bond_A": 2.387, "bader_charge_e": 1.44}, "Ti": {"coordination": 3.9, "bond_A": 1.924, "bader_charge_e": 2.04}, "N": {"coordination": 3.8, "bond_A": 1.945, "bader_charge_e": -1.67}}}, "gap_eV": {"r²SCAN+rVV10": 1.83, "HSE06": 2.77}}}, "changes": {"from": "GaN, stress-free", "the barrier to uniform reversal by the layered hexagonal structure, in meV per formula unit": {"r²SCAN+rVV10": -49.4, "r²SCAN": -48.2, "PBEsol": -53.1, "LDA": -56.9, "HSE06": -45.4, "methods_agree_on_the_sign": "yes"}, "the barrier on the lowest free path found, in meV per formula unit": {"r²SCAN+rVV10": -21.7, "r²SCAN": -21.1, "PBEsol": -21.0, "LDA": -22.5, "HSE06": -20.5, "methods_agree_on_the_sign": "yes"}, "the polarisation that reverses by the layered hexagonal structure, in μC/cm²": {"r²SCAN+rVV10": -3.4, "r²SCAN": -3.3, "PBEsol": -3.2, "LDA": -3.4, "methods_agree_on_the_sign": "yes"}}, "r²SCAN+rVV10_structure_at_the_top_by_the_layered_hexagonal_structure": {"cell_A": [[10.044, 0.0, 0.0], [0.0, 11.598, 0.0], [0.0, 0.0, 9.398]], "fractional_positions": {"Ga": "0.0012 0.0011 0.9734; 0.1670 0.2506 0.9728; 0.9998 0.1682 0.2160; 0.1648 0.4183 0.2134; 0.9950 0.0015 0.4652; 0.1614 0.2584 0.4651; 0.0003 0.1684 0.7228; 0.1618 0.4174 0.7231; 0.9986 0.4997 0.9724; 0.1636 0.7510 0.9716; 0.9998 0.6651 0.2171; 0.1638 0.9153 0.2207; 0.9924 0.4990 0.4657; 0.1580 0.7449 0.4661; 0.0001 0.6636 0.7209; 0.1607 0.9153 0.7181; 0.3319 0.9978 0.9714; 0.5002 0.2451 0.9728; 0.3328 0.1702 0.2172; 0.5007 0.4174 0.2170; 0.5043 0.2545 0.4663; 0.3291 0.1613 0.7223; 0.3322 0.5021 0.9673; 0.5013 0.7500 0.9652; 0.3316 0.6674 0.2132; 0.5010 0.9152 0.2210; 0.5067 0.7441 0.4741; 0.3273 0.6723 0.7231; 0.5029 0.9155 0.7198; 0.6674 0.9970 0.9726; 0.8327 0.2481 0.9726; 0.6666 0.1648 0.2162; 0.8327 0.4139 0.2165; 0.6728 0.9981 0.4672; 0.8324 0.2471 0.4666; 0.6705 0.1568 0.7236; 0.8404 0.4143 0.7230; 0.6710 0.5028 0.9616; 0.8358 0.7520 0.9668; 0.8349 0.9185 0.2166; 0.6737 0.5013 0.4783; 0.8356 0.7533 0.4714; 0.6748 0.6740 0.7200; 0.8388 0.9188 0.7220", "Sr": "0.3333 0.0028 0.4696; 0.5014 0.4127 0.7244", "Ti": "0.3279 0.5044 0.4646; 0.6687 0.6659 0.2186", "N": "0.9996 0.0038 0.2142; 0.1629 0.2527 0.2132; 0.0012 0.1674 0.4736; 0.1587 0.4233 0.4620; 0.0002 0.0029 0.7248; 0.1672 0.2523 0.7251; 0.9995 0.1682 0.9655; 0.1686 0.4193 0.9743; 0.9978 0.5001 0.2135; 0.1648 0.7469 0.2152; 0.9942 0.6616 0.4710; 0.1385 0.9023 0.4622; 0.0002 0.4980 0.7249; 0.1625 0.7514 0.7230; 0.9981 0.6658 0.9673; 0.1634 0.9148 0.9771; 0.3343 0.9986 0.2037; 0.5026 0.2509 0.2137; 0.3315 0.1999 0.4615; 0.5040 0.4248 0.4570; 0.3283 0.9940 0.7381; 0.5013 0.2174 0.7265; 0.3310 0.1669 0.9793; 0.4995 0.4201 0.9863; 0.3311 0.5014 0.2345; 0.5006 0.7473 0.2176; 0.3328 0.6705 0.4629; 0.5273 0.9014 0.4759; 0.3070 0.5145 0.6969; 0.5014 0.7449 0.7217; 0.3333 0.6669 0.9733; 0.5014 0.9137 0.9650; 0.6662 0.9979 0.2134; 0.8337 0.2483 0.2219; 0.6663 0.1642 0.4633; 0.8321 0.4129 0.4628; 0.6732 0.9937 0.7270; 0.8310 0.2494 0.7177; 0.6693 0.1642 0.9768; 0.8330 0.4142 0.9768; 0.6691 0.5026 0.2169; 0.8350 0.7499 0.2202; 0.6729 0.6643 0.4566; 0.8348 0.9176 0.4621; 0.6966 0.5160 0.7247; 0.8385 0.7551 0.7182; 0.6693 0.6693 0.9822; 0.8356 0.9157 0.9769"}}, "run_times": ["one route's r²SCAN+rVV10 relaxations and elastic bands in our DFT code, with starts and steps from PET-MAD (96 atoms): 574 s on 8 vCPUs (AMD EPYC 9755).", "a search for paths with PET-MAD, and its r²SCAN+rVV10 saddles in our DFT code, 2 runs (96 atoms): 1,868 to 4,270 s each on 16 vCPUs (Intel Xeon 6975P-C).", "r²SCAN+rVV10 single points in our DFT code, with a search for lower electronic states and Bader charges (96 atoms): 989 s on 8 vCPUs (AMD EPYC 9755).", "the phases, bands and saddle relaxed again in r²SCAN, in our DFT code, with steps from PET-MAD (96 atoms): 736 s on 8 vCPUs (AMD EPYC 9755).", "r²SCAN single points in our DFT code, with a search for lower electronic states (96 atoms): 585 s on 8 vCPUs (AMD EPYC 9755).", "the phases, bands and saddle relaxed again in PBEsol, in our DFT code, with steps from PET-MAD (96 atoms): 475 s on 8 vCPUs (AMD EPYC 9755).", "PBEsol single points in our DFT code, with a search for lower electronic states (96 atoms): 188 s on 8 vCPUs (AMD EPYC 9755).", "the phases, bands and saddle relaxed again in LDA, in our DFT code, with steps from PET-MAD (96 atoms): 382 s on 8 vCPUs (AMD EPYC 9755).", "LDA single points in our DFT code, with a search for lower electronic states (96 atoms): 187 s on 8 vCPUs (AMD EPYC 9755).", "HSE06 single points in our DFT code, with a search for lower electronic states (96 atoms): 62 s on one H100.", "r²SCAN+rVV10 single points in our DFT code, with a search for lower electronic states and Berry phases (96 atoms): 823 s on 8 vCPUs (AMD EPYC 9755).", "r²SCAN single points in our DFT code, with a search for lower electronic states and Berry phases (96 atoms): 677 s on 8 vCPUs (AMD EPYC 9755).", "PBEsol single points in our DFT code, with a search for lower electronic states and Berry phases (96 atoms): 188 s on 8 vCPUs (AMD EPYC 9755).", "LDA single points in our DFT code, with a search for lower electronic states and Berry phases (96 atoms): 172 s on 8 vCPUs (AMD EPYC 9755)."]}